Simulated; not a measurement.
{"formula": "InNpSnCl6", "space_group": "P-31c", "property": "magnetic ground state among collinear orders", "method": {"name": "r²SCAN+U (U = 1 eV on Np)", "program": "dft", "known_error": "Our tests don't give its error for the magnetic order of a compound of Np or Pu, and it can choose the wrong order, or give one to a crystal that really has none."}, "notes": ["The moments are spins alone, and a site's is that within a sphere whose radius is about 0.4 of its atom's shortest bond.", "The values with spin–orbit coupling rest on a further run, with no atom moved and the spins started along c. All the others leave it out. A small change in an actinide's spin doesn't show that the coupling matters little.", "The moments on neptunium are the spins alone, without the orbital moment, which opposes the spin and is usually as large or larger. The real moments on neptunium, and their order, may be quite different, or they may vanish."], "caution": "Some of these results are doubtful; see the notes after them.", "structure": {"cell": {"a": 7.415, "c": 12.934}, "sites": [["In", "2b", 0, 0, 0], ["Np", "2c", "1/3", "2/3", 0.25], ["Sn", "2d", "2/3", "1/3", 0.25], ["Cl", "12i", 0.0077, 0.3667, 0.1339]], "relaxed_in": "r²SCAN+U (U = 1 eV on Np)", "starting_structure": "a calculated one from the Alexandria database"}, "values": {"magnetic_order": "ferromagnetic", "kind_of_order_is_decided_in_this_method": false, "net_moment_μB_per_formula_unit": 4.0, "magnetisation_T": 0.15, "site_moments_μB": {"Np": 3.71}, "with_spin_orbit": {"sizes_of_spin_moments_μB": {"Np": 3.58}, "net_spin_moment_μB_per_formula_unit": 3.88}, "without_it_on_the_same_k_points": {"sizes_of_spin_moments_μB": {"Np": 3.71}, "net_spin_moment_μB_per_formula_unit": 4.0}}, "ground_state": {"method": "r²SCAN+U", "program": "dft", "energy_above_hull_meV_per_atom": 91}, "notes_on_the_results": {"notes": ["The magnetic order is undecided, since the lowest states are too close to rank with confidence. One of them has opposed spins and no net moment, and the values are for another. The spins lie 7.4 Å or more apart and hardly couple, so they would be paramagnetic at all but the lowest temperatures.", "This is the lowest state found from six collinear starts. The gap depends on the order: in r²SCAN+U and on the same k-points, another state, with opposed spins and no net moment, has a gap that is 0.12 eV wider.", "The electrons with a U may settle in several states, and this is the lowest that a search found in this cell."]}}